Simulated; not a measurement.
{"formula": "AgAlP2S6", "space_group": "Fdd2", "property": "band gap under pressure", "method": {"name": "r²SCAN, from cells of slightly less and more volume with the shape and atoms relaxed, at 0 K", "program": "dft", "known_error": "In our tests of r²SCAN on nine mostly stiff crystals without moments, the gap's dE/d ln V was on average 1.0 eV from the measured one and its dE/dP 7 meV per GPa, though a soft crystal's error per GPa can be many times that."}, "notes": ["The remaining notes are on the crystal's structure and ground state.", "r²SCAN puts Cu's and Ag's filled d levels too high, so such a compound's gap is typically 0.6 to 1.1 eV too narrow, and can close."], "caution": "Some of these results are doubtful; see the notes after them.", "structure": {"cell": {"a": 7.941, "b": 10.835, "c": 20.786}, "sites": [["Ag", "8a", 0, 0, 0], ["Al", "8a", 0, 0, 0.3304], ["P", "16b", 0.1132, 0.4408, 0.671], ["S", "16b", 0.0054, 0.2762, 0.8421], ["S", "16b", 0.0205, 0.2442, 0.5043], ["S", "16b", 0.0297, 0.265, 0.6643]], "relaxed_in": "r²SCAN", "starting_structure": "a guess, made by putting other elements into another crystal's structure, and relaxing or resizing it with learned potentials"}, "values": {"gap_slope_with_pressure_meV_per_GPa": -13.3, "gap_slope_with_log_volume_eV": 0.32, "least_direct_gap_slope_with_log_volume_eV": 0.17, "hydrostatic_bulk_modulus_GPa": 23.8}, "ground_state": {"method": "r²SCAN", "program": "dft", "energy_above_hull_meV_per_atom": 0, "band_gap_eV": 2.47, "magnetic_order": "none"}, "notes_on_the_results": {"notes": ["With 2% less and more volume (steps of 0.02 in ln V), and the shape and atoms relaxed, the pressure changes by +0.51 and −0.44 GPa, which is a bulk modulus of 23.8 GPa. Each 1% of volume changes a by 0.81%, b by 0.09% and c by 0.10%.", "The r²SCAN gap changes by −4 meV when squeezed and by +9 meV when stretched, so dE/d ln V is 0.32 eV and dE/dP is −13.3 meV per GPa. The two sides differ, so that slope is rough.", "The least direct gap changes by −1 meV when squeezed and by +6 meV when stretched, so its dE/d ln V is 0.17 eV and its dE/dP is −7.2 meV per GPa. The two sides differ, so that slope is rough.", "A slope of under 1 eV in the volume is within the method's error, so even its sign is unsure.", "The remaining notes are on the crystal's structure and ground state.", "Only estimates put some other structures of this formula higher, so one may still be lower. They rest on stored DFT results in the DFT code's r²SCAN+rVV10, shifted by a fit to the scale of the DFT code's r²SCAN. Only the shift depends on structures that a learned potential relaxed."]}, "run_times": {"this_property": ["r²SCAN relaxation in a fixed cell, 8 runs (20 atoms, 96 k-points): from 21 s (4 steps) to 38 s (6 steps) on 16 vCPUs (AMD EPYC), summing to 3.8 min.", "r²SCAN single point with band energies, 3 runs (20 atoms, 32 k-points): from 9 s (bands at 23 k-points) to 11 s (bands at 24 k-points) on 16 vCPUs (AMD EPYC), summing to 30 s.", "Together these used 69 vCPU-minutes."]}}